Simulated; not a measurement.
{"title": "Zn(C₂H₅)₂(g) + NH₂* → NH(ZnC₂H₅)* + C₂H₆(g), at a surface Al atom on otherwise H-covered AlN(0001)", "sort": "exchange with a surface group", "process": "epitaxy on AlN from the vapour, or its doping, pretreatment or contamination", "equation": "Zn(C₂H₅)₂(g) + NH₂* → NH(ZnC₂H₅)* + C₂H₆(g)", "surface": "H-covered AlN(0001): the face that ends in Al. Three top atoms in four bear H, except at the reacting site. The site is two neighbouring top atoms (Al and Al), of which the first bears NH₂ and the second H. The step takes place at the first of those two atoms. In the equation, * marks a group on the surface.", "molecules": ["diethylzinc"], "series": [{"series": "exchange with a surface group, as the reaction changes (crystal: AlN; face: (0001); cover of the other sites: H; other atom's group: H; at a surface Al atom, with one top atom in four uncovered)", "what_changes": "the reaction", "here": "Zn(C₂H₅)₂(g) + NH₂* → NH(ZnC₂H₅)* + C₂H₆(g)"}, {"series": "exchange with a surface group, as the crystal changes (reaction: Zn(C₂H₅)₂(g) + NH₂* → NH(ZnC₂H₅)* + C₂H₆(g); face: (0001); cover of the other sites: H; other atom's group: H)", "what_changes": "the crystal", "here": "AlN, at a surface Al atom, with one top atom in four uncovered"}], "method": {"slab": "The slab has 8 atomic layers, and was built at the bulk's r²SCAN+rVV10 lattice constants. Its lowest two layers are held, as is the underside's ending of H on three dangling bonds in four and BF₃ on the fourth. The top's reconstruction and cover were chosen, and weren't tested against others. For this record DFT relaxed all but the 45 held atoms of the slab's 128 (Al₄₈B₃N₄₉H₁₉F₉), in a periodic cell of 10.75 by 10.75 Å at 120° (1.00 nm²) that is 30 Å high. Any DFT that went into making the slab beforehand, as for its lattice constants, was done in our DFT code, another plane-wave PAW code.", "dft": "Plane-wave PAW DFT in VASP 6.6.1, with a cutoff of 500 eV, a 2×2 mesh of k-points shifted from Γ by 0.5 and 0.5 of a step, Gaussian smearing of 0.02 eV and a dipole correction. Each gas is one molecule in a box, at the same cutoff. The PAW datasets are VASP's Al, B_GW, C_GW_new, F_GW_new, H_GW, N_GW_new and Zn_GW, whose projectors are applied in real space on slabs. Structures were converged on r²SCAN+rVV10's own forces, to 0.03 eV/Å unless a doubt says otherwise, by our optimiser, in which a learned potential only chooses the next point. Each energy is then a single point from a fresh start, with its total moment held at a whole number. Where a closed shell on a slab had orbitals that polarise easily, or a narrow gap, a start with opposed moments was tried too, and a triplet if that won, if the gap was narrow or, in r²SCAN+rVV10, if one atom had filled and empty levels close together. A molecule with a small gap was tried at other total moments. Other methods began from r²SCAN+rVV10's moments, and on a slab kept an open shell's total. The lowest state is given, and that search can miss a lower one. The values in HSE06-D3(BJ), rev-vdW-DF2 and RPBE are such single points on r²SCAN+rVV10's structures, and not those methods' own minima or saddles. RPBE has no dispersion term, so can put a state that dispersion binds, as it does a large adsorbed molecule, far too high. Short launches in RPBE start each run, seed its spins, and print the charges of r²SCAN+rVV10's orbitals, which they then hold still. Their energies and forces, of which VASP can warn, aren't used.", "search": "Paths were searched with the potential PET-MAD (PET-MAD-S 1.6, learned from r²SCAN without spin), with D3(BJ) added. From 2 choices of reacting atoms it relaxed 112 poses with the bonds half made, tried to climb from 17 of them to saddles, and drove the bonds from 10 other starts, and found 20 paths, repeats included. 3 of the lowest paths were then tried in DFT. The record gives one that runs downhill from the gas if there is one, and otherwise the lowest, preferring those without side reactions. Each saddle has a negative curvature in DFT, and was followed down on both sides. A lower path, or another reaction altogether, may exist. Any barrier between the gas and the path's start wasn't searched for in DFT.", "zero_point_terms": "They are harmonic, from the vibrations of 20 atoms at and around the reacting bonds, with all the others held. Each is for r²SCAN+rVV10's own states, and needn't suit a method whose value is between others. DFT's are from central differences of 0.03 Å, which soften the turning of an X–H, so that a free H₂'s or HF's reads up to about 200i cm⁻¹. "}, "known_errors": ["This sort of step hasn't been checked against measurements. Where 17 of our saddles' energies from the gas were set against experiments, mostly for small molecules on silicon and metals, r²SCAN+rVV10 was off by 0.38 eV on average (70% of their mean size), and too low in 16. On the same structures the error was 0.30 eV (55%) in rev-vdW-DF2, 0.28 eV (51%) in RPBE. These checks, and any counts of repeated searches, are from calculations in our DFT code, another code. On our DFT code's structures for 81 cases, VASP's barriers and energies differed from that code's by a mean 0.016 eV in r²SCAN+rVV10 (1.4% of their mean size), by 0.009 eV or less in HSE06-D3(BJ) and RPBE (under 1%), and by 0.031 eV in rev-vdW-DF2 (3%). In the 38 quickest of 64 cases that were repeated whole, r²SCAN+rVV10's values differed by a median 0.013 eV (1%). But three of those searches ended with another path or site, and had values up to fourfold, or 1.5 eV, apart.", "In 94 random steps of this kind, a second search with two to four times the tries found a path more than 0.1 eV lower, or one with no barrier, in 6, where barriers averaged 1.0 eV. Six slower ones hadn't ended, and neither search can find a mechanism that wasn't among its routes.", "In our DFT code, a finer k-mesh moved barriers and reaction energies by under 0.01 eV on average (under 1%), and by 0.17 eV at most.", "Energies are electronic ones, extrapolated to no smearing, with no zero-point, thermal or entropy terms and no spin–orbit coupling. They hold for this slab and coverage, and the slab's size wasn't varied for this case."], "doubts": ["Some of these results are doubtful; see the notes after them."], "reacting_bonds": {"site_and_mechanism": "the two bonds swap partners", "bonds_to_form": ["Zn129–N126", "C130–H128"], "bonds_to_break": ["Zn129–C130", "N126–H128"]}, "outcome": "One saddle was found on the path.", "values": [{"quantity": "barrier, for a later part of the step", "definition": "The energy of the saddle less that of the path's start.", "eV": {"r²SCAN+rVV10": 1.48, "HSE06-D3(BJ)": 1.57, "rev-vdW-DF2": 1.39, "RPBE": 1.46}, "agreement": "The slab's 3 methods with dispersion span 0.18 eV, or 12% of r²SCAN+rVV10's value.", "zero_point_term_to_add_eV": {"r²SCAN+rVV10": -0.11}}, {"quantity": "saddle's energy from the gas, for a later part of the step", "definition": "The energy of the saddle less that of the reactants apart. It's negative where the saddle lies below the gas's level.", "eV": {"r²SCAN+rVV10": -1.03, "HSE06-D3(BJ)": -1.09, "rev-vdW-DF2": -0.77, "RPBE": 0.38}, "agreement": "The slab's 3 methods with dispersion agree on the sign, and span 0.32 eV, or 31% of r²SCAN+rVV10's value. RPBE, without dispersion, has the opposite sign to r²SCAN+rVV10.", "zero_point_term_to_add_eV": {"r²SCAN+rVV10": -0.09}}, {"quantity": "reverse barrier, for a part of the step", "definition": "The energy of the saddle less that of the path's end.", "eV": {"r²SCAN+rVV10": 0.06, "HSE06-D3(BJ)": 0.09, "rev-vdW-DF2": 0.08, "RPBE": 0.15}, "agreement": "The slab's 3 methods with dispersion span 0.03 eV.", "zero_point_term_to_add_eV": {"r²SCAN+rVV10": -0.08}}, {"quantity": "adsorption energy", "definition": "The energy of the adsorbed complex less that of the reactants apart. It's negative where the gas binds, before it reacts. Only places near the reacting sites were searched.", "eV": {"r²SCAN+rVV10": -1.85, "HSE06-D3(BJ)": -1.91, "rev-vdW-DF2": -1.48, "RPBE": -0.25}, "agreement": "The slab's 3 methods with dispersion agree on the sign, and span 0.43 eV, or 23% of r²SCAN+rVV10's value. RPBE, without dispersion, has the same sign as r²SCAN+rVV10.", "zero_point_term_to_add_eV": {"r²SCAN+rVV10": 0.04}}, {"quantity": "reaction energy", "definition": "The energy of the products apart less that of the reactants apart. It's negative where the step releases energy. The surface after was relaxed from this path's end, and may not be in its lowest form.", "eV": {"r²SCAN+rVV10": -1.34, "HSE06-D3(BJ)": -1.39, "rev-vdW-DF2": -1.19, "RPBE": -0.88}, "agreement": "The slab's 3 methods with dispersion agree on the sign, and span 0.20 eV, or 15% of r²SCAN+rVV10's value. RPBE, without dispersion, has the same sign as r²SCAN+rVV10.", "zero_point_term_to_add_eV": {"r²SCAN+rVV10": -0.01}}, {"quantity": "reaction energy before anything leaves", "definition": "The energy of the path's end less that of the reactants apart.", "eV": {"r²SCAN+rVV10": -1.09, "HSE06-D3(BJ)": -1.17, "rev-vdW-DF2": -0.85, "RPBE": 0.23}, "agreement": "The slab's 3 methods with dispersion agree on the sign, and span 0.32 eV, or 29% of r²SCAN+rVV10's value. RPBE, without dispersion, has the opposite sign to r²SCAN+rVV10.", "zero_point_term_to_add_eV": {"r²SCAN+rVV10": -0.02}}, {"quantity": "desorption energy of what leaves", "definition": "The energy of the products apart less that of the path's end. It includes the surface's relaxation afterwards, and no barrier to it was searched for.", "eV": {"r²SCAN+rVV10": -0.24, "HSE06-D3(BJ)": -0.21, "rev-vdW-DF2": -0.34, "RPBE": -1.1}, "agreement": "The slab's 3 methods with dispersion agree on the sign, and span 0.13 eV, or 54% of r²SCAN+rVV10's value. RPBE, without dispersion, has the same sign as r²SCAN+rVV10.", "zero_point_term_to_add_eV": {"r²SCAN+rVV10": 0.01}}], "notes": ["No rate is given, since the barrier or the vibrations that were calculated don't support one.", "HSE06-D3(BJ)'s exact exchange is on VASP's coarser grid (PRECFOCK = Fast). "], "states": {"about": "All of these are r²SCAN+rVV10's, unless a key names another method. An atom's number is its place in the cell, and a bonded neighbour is any atom within about 1.3 times the sum of the covalent radii, which at a saddle can be a mere contact. Energies count from the surface before the step, with any arriving gas far away. An imaginary wavenumber is from DFT's curvature along a direction that the optimiser's model gave, so its size is roughly a lower limit. Stiff vibrations are the harmonic ones above 1300 cm⁻¹, of the atoms around the reacting bonds alone. A slab's gap and edges are those of the whole thin slab at its k-points, surface states and underside included, so they aren't the material's own. Those points omit Γ, so they can overstate even the slab's gap, and serve only to compare states. Where a molecule has no bound empty level, its LUMO is a state of its box. The dipole is the whole cell's, and is positive where its positive end is on top. Bader's charges are from VASP's smooth valence density, in basins that critic2 found, and in tests lay up to 0.23 e from those of our DFT code (about 6% of Si's, and 10% of H's). ", "in_order": [{"state": "the surface before the step", "is": "a minimum", "lengths_Å": {"N126–H128": 1.02}, "stiff_vibrations_per_cm": [1540, 3362, 3461], "bonded_neighbours_Å": {"N126": "H128 1.02, H127 1.02, Al6 2.00, Al10 2.02", "H128": "N126 1.02"}, "bader_charges_e": {"N126": -1.73, "H128": 0.46}, "gap_eV": {"r²SCAN+rVV10": 4.2, "HSE06-D3(BJ)": 5.01}, "band_edges_from_the_vacuum_eV": {"r²SCAN+rVV10": {"highest_filled": -7.56, "lowest_empty": -3.35}, "HSE06-D3(BJ)": {"highest_filled": -8.07, "lowest_empty": -3.06}}, "dipole_e_Å": 0.06}, {"state": "the arriving gas", "is": "a molecule of ZnC₄H₁₀", "lengths_Å": {"Zn129–C130": 1.93}, "bonded_neighbours_Å": {"Zn129": "C130 1.93, C137 1.93", "C130": "H135 1.10, H136 1.10, C131 1.53, Zn129 1.93"}, "bader_charges_e": {"Zn129": 0.75, "C130": -0.28}, "homo_lumo_gap_eV": {"r²SCAN+rVV10": 5.1, "HSE06-D3(BJ)": 5.47}}, {"state": "the adsorbed complex", "is": "a minimum off the path, the lowest that was found with the gas whole, which may lie at another site", "energy_eV": -1.85, "lengths_Å": {"Zn129–C130": 2.13, "C130–Al5": 2.06, "Zn129–H122": 1.82}, "bonded_neighbours_Å": {"Al5": "N18 1.88, N19 1.89, N15 1.91, C130 2.06", "H122": "Al9 1.64, Zn129 1.82", "Zn129": "H122 1.82, H121 1.85, C137 1.97, C130 2.13", "C130": "H135 1.11, H136 1.11, C131 1.55, Al5 2.06, Zn129 2.13"}, "bader_charges_e": {"Al5": 2.4, "H122": -0.68, "Zn129": 0.83, "C130": -0.67, "sum over the atoms from the gas": -0.17}, "gap_eV": {"r²SCAN+rVV10": 2.87, "HSE06-D3(BJ)": 3.64}, "dipole_e_Å": 0.33, "other_bonds_since_the_reactants": "Al5–C130, H121–Zn129 and H122–Zn129 formed"}, {"state": "the path's start", "is": "a minimum", "energy_eV": -2.51, "lengths_Å": {"Zn129–N126": 2.04, "C130–H128": 3.04, "Zn129–C130": 4.14, "N126–H128": 1.02}, "bonded_neighbours_Å": {"N126": "H128 1.02, H127 1.02, Al10 1.87, Zn129 2.04", "H128": "N126 1.02", "Zn129": "H121 1.86, H123 1.87, C137 1.95, N126 2.04", "C130": "H136 1.10, H135 1.12, C131 1.53, Al6 1.98"}, "bader_charges_e": {"N126": -1.59, "H128": 0.47, "Zn129": 0.88, "C130": -0.68, "sum over the atoms from the gas": -0.19}, "gap_eV": {"r²SCAN+rVV10": 2.78, "HSE06-D3(BJ)": 3.56}, "dipole_e_Å": 0.06, "other_bonds_since_the_reactants": "Al6–C130, H121–Zn129 and H123–Zn129 formed, and Al6–N126 parted"}, {"state": "the saddle", "is": "a saddle", "energy_eV": -1.03, "lengths_Å": {"Zn129–N126": 1.92, "C130–H128": 1.27, "Zn129–C130": 3.64, "N126–H128": 1.59}, "angles_deg": {"C130–Zn129–N126": 50, "H128–N126–Zn129": 104, "Zn129–C130–H128": 39, "N126–H128–C130": 162}, "imaginary_wavenumber_per_cm": 662, "bonded_neighbours_Å": {"N126": "H127 1.02, Al10 1.81, Zn129 1.92", "H128": "C130 1.27", "Zn129": "N126 1.92, C137 1.94", "C130": "H136 1.10, H135 1.11, H128 1.27, C131 1.54, Al6 2.12"}, "bader_charges_e": {"N126": -1.67, "H128": 0.27, "Zn129": 0.88, "C130": -0.58}, "gap_eV": {"r²SCAN+rVV10": 2.69, "HSE06-D3(BJ)": 3.48}, "dipole_e_Å": 0.1, "other_bonds_since_the_reactants": "Al6–C130 formed, and Al6–N126 parted"}, {"state": "the path's end", "is": "a minimum", "energy_eV": -1.09, "lengths_Å": {"Zn129–N126": 1.87, "C130–H128": 1.14, "Zn129–C130": 3.85, "N126–H128": 2.02}, "bonded_neighbours_Å": {"N126": "H127 1.02, Al10 1.79, Zn129 1.87", "H128": "C130 1.14, Al6 2.02", "Zn129": "N126 1.87, C137 1.94", "C130": "H136 1.09, H135 1.11, H128 1.14, C131 1.53, Al6 2.24"}, "bader_charges_e": {"N126": -1.71, "H128": 0.1, "Zn129": 0.88, "C130": -0.39}, "gap_eV": {"r²SCAN+rVV10": 2.71, "HSE06-D3(BJ)": 3.53}, "dipole_e_Å": 0.12, "other_bonds_since_the_reactants": "Al6–H128 and Al6–C130 formed, and Al6–N126 parted"}, {"state": "the surface after the step", "is": "a minimum", "lengths_Å": {"Zn129–N126": 1.95}, "bonded_neighbours_Å": {"N126": "H127 1.02, Zn129 1.95, Al6 1.96, Al10 1.97", "Zn129": "H121 1.84, C137 1.93, N126 1.95"}, "bader_charges_e": {"N126": -1.84, "Zn129": 0.86}, "gap_eV": {"r²SCAN+rVV10": 3.1, "HSE06-D3(BJ)": 3.88}, "band_edges_from_the_vacuum_eV": {"r²SCAN+rVV10": {"highest_filled": -6.48, "lowest_empty": -3.38}, "HSE06-D3(BJ)": {"highest_filled": -6.98, "lowest_empty": -3.1}}, "dipole_e_Å": 0.07, "other_bonds_since_the_reactants": "H121–Zn129 formed"}, {"state": "the leaving gas", "is": "a molecule of C₂H₆", "lengths_Å": {"C130–H128": 1.09}, "bonded_neighbours_Å": {"H128": "C130 1.09", "C130": "H136 1.09, H128 1.09, H135 1.09, C131 1.52"}, "bader_charges_e": {"H128": -0.01, "C130": 0.09}, "homo_lumo_gap_eV": {"r²SCAN+rVV10": 8.33, "HSE06-D3(BJ)": 8.75}}]}, "structures": {"about": "Positions in Å of the reacting groups and the atoms that hold them, with the vacuum along +z. The slab is periodic in its plane, so two bonded atoms may be printed a cell apart. The minima and saddles are r²SCAN+rVV10's.", "the path's start": "Al6 3.57 3.09 16.21; Al10 3.58 6.22 16.09; H121 6.25 4.80 17.72; H123 6.27 7.62 17.71; N126 3.71 6.29 17.96; H127 3.35 7.18 18.30; H128 3.15 5.58 18.43; Zn129 5.59 6.21 18.73; C130 3.65 2.61 18.13; C131 3.03 3.27 19.36; H132 3.02 2.58 20.21; H133 3.63 4.12 19.69; H134 2.01 3.60 19.20; H135 3.22 1.58 18.06; H136 4.71 2.40 18.34; C137 6.49 6.37 20.46; C138 7.32 7.65 20.56; H139 7.81 7.74 21.54; H140 8.11 7.67 19.80; H141 6.71 8.55 20.42; H142 5.74 6.33 21.26; H143 7.13 5.49 20.59", "the saddle": "Al6 3.57 3.15 16.10; Al10 3.58 6.19 16.13; H121 6.30 4.72 17.71; H123 6.23 7.62 17.72; N126 3.66 5.82 17.90; H127 2.89 6.16 18.47; H128 3.58 4.23 17.86; Zn129 5.29 6.18 18.84; C130 3.61 3.01 18.22; C131 3.03 3.29 19.61; H132 3.04 2.38 20.22; H133 3.63 4.05 20.12; H134 2.01 3.66 19.53; H135 2.97 2.18 17.85; H136 4.64 2.64 18.30; C137 6.38 6.45 20.43; C138 7.33 7.65 20.35; H139 7.89 7.79 21.28; H140 8.07 7.52 19.54; H141 6.79 8.58 20.14; H142 5.71 6.57 21.28; H143 6.95 5.54 20.62", "the path's end": "Al6 3.57 3.14 16.04; Al10 3.57 6.21 16.16; H121 6.29 4.68 17.73; H123 6.26 7.68 17.72; N126 3.62 6.01 17.93; H127 2.80 6.31 18.46; H128 3.56 4.00 17.86; Zn129 5.15 6.38 18.96; C130 3.59 2.93 18.27; C131 3.10 3.17 19.70; H132 3.12 2.23 20.26; H133 3.74 3.90 20.19; H134 2.08 3.55 19.68; H135 2.88 2.20 17.84; H136 4.61 2.53 18.26; C137 6.33 6.67 20.46; C138 7.23 7.90 20.34; H139 7.84 8.05 21.24; H140 7.91 7.81 19.49; H141 6.65 8.82 20.19; H142 5.71 6.74 21.36; H143 6.95 5.77 20.59"}, "notes_on_the_results": {"doubts": ["As relaxed, the surface differs from the surface as it was built and described: it has gained 1 Al–N bond.", "At the path's start Zn129–C130 parted already. No saddle was located for that, and one may lie higher.", "What leaves is still bonded at the path's end (Al6–C130), yet its leaving costs little or nothing. The surface's rearrangement afterwards probably hides that cost, so the desorption energy and the largest rise may be far too low.", "One of the potential's lowest adsorbed complexes reacted as DFT relaxed it, by this step or another, so there may be a way with no barrier, or a deeper well before the saddle.", "The barrier counts from a well 0.66 eV below the whole adsorbed gas, in which a ligand has passed to the surface (Al6–C130 formed). It isn't that of a direct exchange."]}, "run_times": ["relaxations with the learned potential PET-MAD and D3(BJ) (128 atoms): 160 s on 8 vCPUs (AMD EPYC).", "search for the step's paths with the learned potential PET-MAD and D3(BJ) (143 atoms): 2,631 s on 16 vCPUs (Intel Xeon).", "r²SCAN+rVV10 relaxation in VASP, with the learned potential PET-MAD choosing the steps, 5 runs (128 to 143 atoms): 650 to 5,281 s each on 32 vCPUs (AMD EPYC, Intel Xeon).", "r²SCAN+rVV10 single point in VASP, after a rough start in RPBE, 8 runs (128 to 143 atoms): 412 to 664 s each on 32 vCPUs (AMD EPYC, Intel Xeon).", "r²SCAN+rVV10 relaxation of a molecule in VASP, with the learned potential PET-MAD choosing the steps, 3 runs (8 to 15 atoms): 109 to 4,083 s each on 8 vCPUs (AMD EPYC).", "r²SCAN+rVV10 single point of a molecule in VASP, after a rough start in RPBE, 2 runs (8 to 15 atoms): 137 to 162 s each on 8 vCPUs (AMD EPYC).", "r²SCAN+rVV10 search for saddles and their ends in VASP, with the learned potential PET-MAD choosing the steps, 3 runs (143 atoms): 15,144 to 38,518 s each on 32 vCPUs (AMD EPYC, Intel Xeon).", "rev-vdW-DF2 single point of a molecule in VASP, after a rough start in RPBE, 2 runs (8 to 15 atoms): 42 to 94 s each on 8 vCPUs (AMD EPYC).", "RPBE single point of a molecule in VASP, after a rough start in RPBE, 2 runs (8 to 15 atoms): 22 to 50 s each on 8 vCPUs (AMD EPYC, Intel Xeon).", "HSE06-D3(BJ) single point of a molecule in VASP, after a rough start in RPBE, 2 runs (8 to 15 atoms): 33 to 84 s each on 8 vCPUs (AMD EPYC).", "rev-vdW-DF2 single point in VASP, after a rough start in RPBE, 6 runs (128 to 143 atoms): 421 to 528 s each on 16 vCPUs (AMD EPYC, Intel Xeon).", "RPBE single point in VASP, after a rough start in RPBE, 6 runs (128 to 143 atoms): 311 to 465 s each on 16 vCPUs (AMD EPYC, Intel Xeon).", "HSE06-D3(BJ) single point in VASP, after a rough start in RPBE, 6 runs (128 to 143 atoms): 1,517 to 6,164 s each on 32 vCPUs (AMD EPYC, Intel Xeon).", "r²SCAN+rVV10 force constants by finite differences in VASP, 6 runs (128 to 143 atoms): 5,504 to 19,382 s each on 32 vCPUs (AMD EPYC, Intel Xeon).", "r²SCAN+rVV10 force constants by finite differences in VASP, 2 runs (8 to 15 atoms): 1,152 to 7,925 s each on 8 vCPUs (AMD EPYC)."]}